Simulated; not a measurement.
{"formula": "Cu2MnInS4", "space_group": "I-42m", "property": "lattice thermal conductivity", "of": {"temperature_K": 600}, "method": {"name": "the phonons' Boltzmann equation with three-phonon, four-phonon and isotope scattering but none by electrons or spins, and wave-like tunnelling between branches, on forces from r²SCAN", "program": "The DFT code, phono3py 4.13 and FourPhonon 1.3, with our own scripts for the force constants", "known_error": "In our tests near 300 K, some in PBEsol, crystals that were too anharmonic for this method or had imaginary modes came out at 0.3 to 4 times the measured value."}, "notes": ["The crystal is taken as perfectly ordered, and any mixing of its elements on one kind of site, as in a solid solution, would usually lower the conductivity, and greatly if their masses differ widely.", "The supercells' electrons are smeared by 0.2 eV, which weakens any anomaly that comes from the Fermi surface.", "Wavevectors q are in the reciprocal axes of the conventional cell.", "The remaining notes are on the crystal's structure and ground state.", "Without a U, r²SCAN can turn an insulating sulfide or selenide with moments into a metal, as r²SCAN did GaV₄S₈ in our tests, though most such metals had no gap in HSE06 either.", "r²SCAN can give a metal moments that are too large, or that the real one lacks, and can choose the wrong order."], "caution": "Some of these results are doubtful; see the notes after them.", "values": {"conductivity_W_per_m_K": null}, "structure": {"cell": {"a": 5.453, "c": 10.813}, "sites": [["Cu", "4d", 0, 0.5, 0.25], ["Mn", "2a", 0, 0, 0], ["In", "2b", 0, 0, 0.5], ["S", "8i", 0.2402, 0.2402, 0.1353]], "relaxed_in": "r²SCAN", "starting_structure": "a calculated one from the Alexandria database"}, "ground_state": {"method": "r²SCAN", "program": "dft", "energy_above_hull_meV_per_atom": 7, "magnetic_order": "ferromagnetic"}, "notes_on_the_results": {"notes": ["The conductivity isn't settled, since in displacements as large as thermal motion's at 600 K the cubic forces are 32.4% of the harmonic ones, and we trust force constants of the lattice at rest only up to 30%. Its phonons' widths are on average 4.5% of their frequencies. The fitted force constants give no imaginary phonon.", "The solution itself came to 4.56 W/(m K), as a mean over directions. That and the figures below may be far off, and count as no values. In our tests, crystals that were too anharmonic mostly came out at 0.4 to 0.9 times their measured conductivities, but CuI at 4 times. The force constants were fitted to the forces in 140 randomly displaced supercells, without the long-range forces of Born charges, which need a gap.", "By direction, the solution came to 4.70 W/(m K) in the plane of a and b, and 4.29 along c.", "The forces are those of the ferromagnetic state that was calculated, at 0 K. Heat that the spins carry is left out, and so is their scattering of phonons. That scattering would lower the lattice's part, above all where the spins are disordered. In r²SCAN the crystal has no gap, or one of under 0.1 eV. Heat that electrons carry, which is most of a good metal's, is left out, and so is their scattering of phonons. In our test, InAs, InSb and black phosphorus, whose calculated gaps are under 0.1 eV, came within 13% of their measured conductivities. Cu, TiC and θ-TaN came within 15% of the lattice's part in published calculations that have that scattering, but W was 4 times as high. Al was about 2 to 3.5 times as high as published even without it. TiN, HfN, TaC and NbC, which were checked for their high values, were 4 to 9 times as high as published lattice parts.", "The heat capacity is 2.01 MJ/(m³ K). In displacements as large as classical thermal motion's, the cubic forces are 32% of the harmonic ones. The strongest bonds set that figure, which says little of a loosely held atom. Over all the modes, most of which carry little heat, the phonons' widths are on average 4.5% of their frequencies, and would be 2.9% without four-phonon scattering. Four-phonon collisions make 33% of the scattering of those that carry the heat.", "Half of the heat is carried by phonons below 40 cm⁻¹, and nine tenths below 71, in a spectrum that reaches 342 and whose widest gap runs from 178 to 251. Half is carried by free paths of over 66 nm, in modes that hold 0.69% of the heat capacity. Half is carried by phonons that are faster than 2.3 km/s, and half by those that live longer than 25 ps. These medians follow whichever modes still carry the heat, so more scattering can raise them.", "By frequency, 11% of the heat is carried below 20 cm⁻¹, and from there, in steps of 10 cm⁻¹, the shares are 21, 19, 21, 13, 6, 3, 2 and 1%, with 5% above 100. By branch, counted from the lowest at each wavevector, the first 6 carry 31, 36, 24, 1, 1 and 1%, and the other 18 together 6%.", "These are the 8 modes with the largest shares of the heat on this mesh of 1,210 wavevectors, each with its number of equivalent wavevectors, its frequency, speed and lifetime, and their joint share: branch 3 at q = (1/11, 0, 0), ×4, 25 cm⁻¹, 4.5 km/s, 70 ps, 4.8%; branch 3 at q = (1/11, 0, 1/5), ×8, 40 cm⁻¹, 4.6 km/s, 34 ps, 4.5%; branch 2 at q = (1/11, 0, 0), ×4, 15 cm⁻¹, 2.7 km/s, 140 ps, 3.4%; branch 2 at q = (1/11, 0, 1/5), ×8, 22 cm⁻¹, 2.6 km/s, 76 ps, 3.3%; branch 3 at q = (1/11, 1/11, 1/5), ×8, 50 cm⁻¹, 4.6 km/s, 24 ps, 2.8%; branch 3 at q = (1/11, 1/11, 0), ×4, 39 cm⁻¹, 4.8 km/s, 39 ps, 2.7%; branch 1 at q = (1/11, 0, 0), ×4, 15 cm⁻¹, 2.6 km/s, 110 ps, 2.6%; branch 3 at q = (0, 0, 1/5), ×2, 28 cm⁻¹, 4.4 km/s, 52 ps, 2.0%. The modes nearest Γ also stand for the longer waves that the mesh misses, so their shares, and those of the lowest frequencies, depend on the mesh. The four-phonon rates are sampled at random, so the lifetime and share of a mode that is scattered mostly that way can be far off.", "It would be 54% higher without four-phonon scattering, the same with one isotope of each element, and the same by relaxation times, which treat every collision as resisting the flow. Tunnelling between modes gives 4% of it, or 0.18 W/(m K), which is left out of the shares of the heat above. Our own correction for the longest sound waves, which phono3py's mesh samples poorly, gives 13% of the conductivity. In grains of 100 nm, whose walls scatter every phonon, it is 2.65 W/(m K), or 58% as much. That includes 0.18 W/(m K) of tunnelling, which was calculated again with the walls' scattering added to the modes' widths. Of the heat in those grains, tunnelling aside, half is carried below 48 cm⁻¹ and nine tenths below 89, and the lowest three branches carry 83%. With tunnelling, the conductivity within such a grain is 2.74 W/(m K) along a, 2.74 along b and 2.48 along c. Tunnelling isn't calculated again for the mean values without four-phonon scattering and with one isotope of each element, but is held at 0.18 W/(m K).", "By the fitted force constants, the lowest optical mode at Γ is 79 cm⁻¹, moving the atoms mostly perpendicular to c, with 44% of its kinetic energy on Cu, 32% on In and 17% on S; and the lowest mode of the waves that double the cell, at q = (1/2, 0, 1/2), is 53 cm⁻¹, with 47% of its kinetic energy on In, 31% on Cu and 21% on S. A mode can be low because its atoms are heavy, so these shares needn't show which atom is held most loosely.", "At 600 K its phonons are strongly damped. Heat then also shifts their frequencies, which is left out, and can change the value by a third or more.", "A separate calculation of its harmonic spectrum, by frozen waves, found no imaginary mode at its own wavevectors.", "The remaining notes are on the crystal's structure and ground state.", "The Mn ions lie on a symmetry axis and, by a rough count from the net moment, may have their d level partly filled. Uniform strains that split it led to no clearly lower state, but no run started from a Jahn–Teller distortion that alternates from ion to ion. So r²SCAN could have missed a gap that needs such a distortion, or an order of the orbitals or charges."]}, "run_times": {"this_property": ["Drawing of randomly displaced supercells: 1 s on 4 vCPUs (AMD EPYC).", "r²SCAN single point, 144 runs (spin-polarised): from 14 s (24 atoms, 32 k-points) to 89 s (40 atoms, 72 k-points) on 16 vCPUs, summing to 84 min.", "phono3py and FourPhonon, phonon Boltzmann transport with three-phonon scattering and randomly sampled four-phonon processes, after a fit of force constants to given forces (8 atoms, 1,210 three-phonon q-points): 3.9 min on 16 vCPUs (AMD EPYC).", "Together these used 24 vCPU-hours."]}}